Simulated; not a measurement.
{"formula": "BiVO4", "space_group": "Pbcn", "property": "Seebeck coefficient against doping and temperature", "of": {"carriers": "electrons"}, "method": {"name": "Boltzmann equation at a constant relaxation time, on HSE06's bands with spin–orbit coupling, as our own script fitted them to its levels and r²SCAN's", "program": "The DFT code and BoltzTraP2 26.3.1", "known_error": "In our only tests with gaps over 1 eV in r²SCAN, on three oxides and TiCoSb, whose gaps reach 2.2 eV, it fell short of all 14 measured coefficients, typically by a third. Our checks add no k-points between the lines that a note describes, so a value can occasionally be off by several times what they show, above all where many bands cross near an edge, as in a supercell."}, "notes": ["Each mass is that of one parabolic band with as many electrons and the same conductivity or Seebeck coefficient.", "The values without an axis are for grains of all orientations side by side.", "While one sign of carrier conducts, the coefficient depends on how the relaxation time changes with energy, and not on its length. The second set of values has scattering in proportion to the density of states, which in doped crystals missed measurements by more, nearly always falling short, and sometimes had the wrong sign.", "Doping only moves the Fermi level in the static crystal's bands, which is crude at 10²¹ per cm³. Phonon drag and polarons are left out, and whether the crystal can be so doped or so heated isn't calculated.", "The remaining notes are on the crystal's structure and ground state.", "A real form can lie above another if it is made at high pressure or temperature. DFT can also misrank two forms, as r²SCAN puts rutile above anatase, and hcp Co above bcc.", "With spin–orbit coupling a gap in r²SCAN is usually too narrow, so it needn't be nearer the real one than the gap without."], "caution": "Some of these results are doubtful; see the notes after them.", "values": {"net_doping_per_cm3": [1e+18, 1e+19, 1e+20, 1e+21], "seebeck_coefficient_microvolt_per_K": {"300 K": [-706, -508, -313, -143], "600 K": [-791, -593, -395, -201], "900 K": [-825, -626, -428, -230]}, "seebeck_coefficient_with_scattering_by_density_of_states_microvolt_per_K": {"300 K": [-660, -461, -265, -103], "600 K": [-758, -560, -363, -180], "900 K": [-805, -607, -409, -216]}, "seebeck_coefficient_by_axis_microvolt_per_K": {"a": {"300 K": [-695, -496, -301, -131], "600 K": [-780, -581, -384, -192], "900 K": [-817, -619, -420, -224]}, "b": {"300 K": [-686, -488, -292, -126], "600 K": [-782, -584, -387, -199], "900 K": [-830, -631, -433, -239]}, "c": {"300 K": [-734, -536, -341, -164], "600 K": [-810, -611, -413, -215], "900 K": [-836, -637, -439, -238]}}, "conductivity_over_relaxation_time_1e18_per_ohm_m_s": {"300 K": [0.012, 0.12, 1.2, 11], "600 K": [0.011, 0.11, 1.1, 11], "900 K": [0.01, 0.1, 1.0, 10]}, "conductivity_over_relaxation_time_by_axis_1e18_per_ohm_m_s": {"a": {"300 K": [0.024, 0.24, 2.4, 21], "600 K": [0.02, 0.2, 2.0, 18], "900 K": [0.018, 0.18, 1.7, 17]}, "b": {"300 K": [0.0014, 0.014, 0.13, 1.1], "600 K": [0.0011, 0.011, 0.11, 0.99], "900 K": [0.00098, 0.0098, 0.097, 0.94]}, "c": {"300 K": [0.011, 0.11, 1.1, 12], "600 K": [0.012, 0.12, 1.2, 13], "900 K": [0.012, 0.12, 1.2, 12]}}, "fermi_level_above_the_conduction_band_bottom_eV": {"300 K": [-0.15, -0.09, -0.03, 0.05], "600 K": [-0.36, -0.24, -0.12, 0.02], "900 K": [-0.58, -0.4, -0.22, -0.03]}, "conductivity_mass_in_electron_masses": {"300 K": [2.3, 2.3, 2.3, 2.5], "600 K": [2.5, 2.5, 2.5, 2.6], "900 K": [2.7, 2.7, 2.7, 2.8]}, "seebeck_mass_in_electron_masses": {"300 K": [5.2, 5.2, 5.3, 5.7], "600 K": [5.0, 5.0, 5.0, 4.9], "900 K": [4.3, 4.3, 4.3, 4.1]}, "highest_power_factor_over_relaxation_time_1e10_W_per_m_K2_s": {"300 K": 23, "600 K": 44, "900 K": 53}, "doping_at_that_power_factor_per_cm3": {"300 K": 1e+21, "600 K": 1e+21, "900 K": 1e+21}, "seebeck_coefficient_at_that_power_factor_microvolt_per_K": {"300 K": -143, "600 K": -201, "900 K": -230}, "gap_of_these_bands_eV": 3.49}, "structure": {"cell": {"a": 5.023, "b": 11.979, "c": 5.307}, "sites": [["Bi", "4c", 0, 0.1148, 0.25], ["V", "4c", 0, 0.3935, 0.25], ["O", "8d", 0.1467, 0.3076, 0.0436], ["O", "8d", 0.2442, 0.0343, 0.9154]], "relaxed_in": "r²SCAN", "starting_structure": "a measured one from the Crystallography Open Database"}, "ground_state": {"method": "r²SCAN", "program": "dft", "energy_above_hull_meV_per_atom": 8, "magnetic_order": "none"}, "notes_on_the_results": {"notes": ["The bands are r²SCAN's, corrected by a fit to HSE06's own levels at 38 k-points. Near the edges the fit misses a point that is left out of it by about 5 meV, on average.", "The bands have a gap of 3.49 eV.", "Within 0.3 eV of their bottom, the conduction bands have minima at a point near k = (0.43, 0, 0) (2 valleys), at a point near k = (0.17, 0, 0.42) (2 valleys, 0.06 eV higher), at the zone-boundary point k = (0.5, 0.5, 0) (one valley, 0.07 eV higher) and at the zone-boundary point k = (0, 0.5, 0.5) (one valley, 0.20 eV higher). Here k is in the reciprocal axes of the conventional cell. Valleys with a barrier of under 15 meV between them count as one. Where two bands cross, the interpolation can make the crossing look like a valley.", "The sums count the calculated bands' states within 1.2 eV of the band edges, with BoltzTraP2's limit on the Fermi function's argument (fd._FD_XMAX) set to 60. For the second set, our script finds the mean squared velocity at each energy in bins of 0.005 meV, on up to eight randomly shifted k-meshes.", "BoltzTraP2 interpolated the bands from 477 k-points that symmetry leaves distinct, and misses further points near the edges by about 3 meV. The crystal's lattice planes lie up to 12.0 Å apart, so each k-point near a band edge was put on a line of 12 across the zone, at right angles to those planes. As a check, the sums were repeated with lines of half as many, and with a Fourier series that is smoother from one line to the next, each time with other random shifts. That changes the given tables of Seebeck coefficients and conductivities by 3% or less, with a coefficient's size taken as at least 86 μV/K and at most 500.", "The highest power factor is sought among the dopings of 10¹⁷ to 10²¹ per cm³ that give the coefficient the carriers' own sign, and leave the Fermi level within 0.5 eV of the gap. At 300, 600 and 900 K it is still rising at one of those limits.", "The remaining notes are on the crystal's structure and ground state.", "The crystal lies 8 meV per atom above another structure of this formula, one from the Materials Project in space group I4_1/a.", "Without spin–orbit coupling, a wide gap in r²SCAN of an oxide of Bi is typically within about 10% of the measured edge of absorption."]}, "run_times": {"this_property": ["r²SCAN+SOC single point with band energies, 11 runs (24 atoms, 32 k-points): from 33 s (bands at 8 k-points) to 2.3 min (bands at 60 k-points) on 16 vCPUs, summing to 14 min.", "Gaussian-process model of a hybrid's correction to the bands, 3 runs: 1 to 2 s each on 4 vCPUs, summing to 5 s.", "HSE06+SOC single point with band energies, 5 runs (24 atoms, 18 k-points, bands at 6 k-points, light settings): 2.1 to 4.5 min each on 32 vCPUs (AMD EPYC), summing to 14 min.", "BoltzTraP2, band interpolation and Boltzmann transport, 3 runs (24 atoms, 16 bands): from 23 s (340 irreducible k-points) to 29 s (477 irreducible k-points) on 4 vCPUs (AMD EPYC), summing to 77 s.", "BoltzTraP2, band interpolation and search for valleys (24 atoms, 16 bands, 242 irreducible k-points): 4 s on 4 vCPUs (AMD EPYC).", "Together these used 11 vCPU-hours."]}}